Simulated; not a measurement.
{"formula": "Ta5Si3", "space_group": "I4/mcm", "property": "relaxed structure and ground state", "method": {"name": "rev-vdW-DF2", "program": "VASP 6.6.1", "in_general": "The crystal is relaxed with density functional theory in VASP, a plane-wave PAW code, using rev-vdW-DF2, a nonlocal van der Waals functional, with spin. DFT starts from a learned potential's guess (PET-MAD or PET-OMat) where that lies near the starting structure, and from the starting structure too where the guess goes far. A few collinear magnetic orders are tried wherever a moment survives, and the relaxation keeps the starting symmetry unless such an order lowers it. All this is at 0 K, for perfectly ordered crystals, without zero-point energy, spin–orbit coupling or a Hubbard U. VASP gives the energies, forces and stresses, and our own optimiser moves the atoms and the cell, with the stress corrected for the finite cutoff."}, "values": {"volume_Å3_per_atom": 15.85, "density_g_per_cm3": 12.95, "formation_energy_eV_per_atom": -0.591, "band_gap_eV": 0.0, "magnetic_order": "none"}, "structure": {"cell": {"a": 6.534, "c": 11.879}, "sites": [["Ta", "4c", 0, 0, 0], ["Ta", "16l", 0.1644, 0.6644, 0.1507], ["Si", "4a", 0, 0, 0.25], ["Si", "8h", 0.3695, 0.8695, 0]], "relaxed_in": "rev-vdW-DF2", "starting_structure": "a measured one from the Crystallography Open Database", "before_relaxation": {"space_group": "I4/mcm", "cell": {"a": 6.517, "c": 11.873}, "sites": [["Ta", "4c", 0, 0, 0], ["Ta", "16l", 0.166, 0.666, 0.15], ["Si", "4a", 0, 0, 0.25], ["Si", "8h", 0.375, 0.875, 0]]}}, "measured": ["Measured at an unlisted temperature: a = 6.517 Å and c = 11.873 Å (Planseeberichte für Pulvermetallurgie 9, 54, 1961; COD 1528331). The relaxed volume is 0.6% larger. In the measured cell, the relaxed fractional coordinates put every atom within 0.06 Å of its measured place. One Si atom's nearest Si in the measured crystal lies at 2.30 Å, and in the relaxed one those two lie 2.41 Å apart. Either the calculation or the measurement may be at fault, since published coordinates are often much less sure than the cell."], "notes_on_the_results": {"notes": ["Relaxed Ta₅Si₃: space group I4/mcm, 16 atoms in the primitive cell, 15.85 Å³ per atom, 12.95 g/cm³", "Neighbours: Ta1 has 6 Si (4 at 2.56 and 2 at 2.97 Å) and 8 Ta at 3.03 Å. Ta2 has 5 Si (1 at 2.61, 2 at 2.64 and 2 at 2.71 Å) and 10 Ta at 2.84 to 3.45 Å. Si1 has 10 Ta (8 at 2.71 and 2 at 2.97 Å). Si2 has 1 Si at 2.41 Å and 8 Ta (2 at 2.56, 2 at 2.61 and 4 at 2.64 Å).", "Formation energy: −0.591 eV per atom, from bcc Ta (space group Im-3m) and Si (space group Fd-3m).", "Magnetism: no moments. No lower state came from starting with parallel spins.", "Band gap (rev-vdW-DF2): none, so it is a metal. The density of states at the Fermi level, averaged over about 0.1 eV, is 0.37 per eV per atom."]}, "run_times": {"this_calculation": ["VASP, rev-vdW-DF2 single point, 4 runs (16 atoms): from 39 s (16 k-points, spin-polarised, light settings) to 95 s (200 k-points) on 32 vCPUs, summing to 4.3 min.", "The learned potential PET-OMat, finite-difference Hessian to precondition DFT's relaxation, 2 runs (16 atoms): 8 to 9 s each on 4 vCPUs (Intel Xeon).", "VASP, rev-vdW-DF2 relaxation, 2 runs (16 atoms, 3 steps): 2.5 min (75 k-points) and 4.7 min (200 k-points) on 32 vCPUs.", "VASP, rev-vdW-DF2 single point with band energies (16 atoms, 200 k-points, bands at 61 k-points): 2.1 min on 32 vCPUs (Intel Xeon).", "Together these used 7.3 vCPU-hours."]}}